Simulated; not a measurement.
{"material": "amorphous SiO₂/largely crystalline HfO₂ with an oxide layer of 75% Ce and 25% Eu", "family": "dipole layers between amorphous silica and largely crystalline hafnia", "design": {"dopant": "Eu", "codopant": "Ce", "share": 75}, "added_cations_1e14_per_cm2": {"Ce": 5.44, "Eu": 1.81}, "method": "Learned potentials made this structure. NEP89 quenched the two films, and PET-MAD relaxed them, and then, with every mass set to 25 u, melted the middle of the stack at 5000 K, held it at 3200 K for 4.5 ps, cooled it to 1400 K in 9 ps and then to 100 K, and relaxed it. r²SCAN in VASP at 420 eV (PAW, Γ point, dipole correction) then relaxed it for up to 12 steps, towards 0.12 eV/Å. Atoms tagged 0 stayed where the potentials put them, and those tagged 2 moved as one body. A threshold shift is the vacuum step of a blank, which is the same stack with a layer of HfO₂, less this stack's. The learned potential is poor for open 4f shells, so it melted Y in place of Eu, and only the DFT relaxation tells the two apart. There Eu is trivalent, with its 4f electrons held in the core, so their levels are left out of the gap. Our DFT code has no PAW file of Eu, Gd or Yb with 4f in the core, so VASP calculated these cells. The undoped ones are our DFT code's.", "check_against_measurements": "This method missed its check: for six elements, differences between mean shifts were 0.32 V off, where 0.25 was allowed and predicting no change gives 0.44. That supports a large change's direction, and not its size. The other quantities are unchecked. No measured shift was compared for Ce. No measured shift was compared for Eu.", "limits": "There is no silicon channel, gate metal or fixed charge, and the layer was put at the interface by hand. The potentials have no explicit long-range electrostatics. PET-MAD's energies favour large dipoles more than r²SCAN's do, so it probably exaggerates differences between layers. The slab's free faces can set its gap. The melt's height is fixed by an assumed volume for each oxide, which the added thickness mostly repeats.", "note": "This is one small glass. Its step scatters from glass to glass by 0.6 to 1.2 V, depending on the layer, so only the mean of many is a prediction. A state's shares are of its weight inside VASP's PAW spheres, and another division would give other shares.", "zero_of_the_shifts": "The blank only adds HfO₂ to HfO₂, which should shift nothing, yet its vacuum step lies 0.26 ± 0.05 V from that of the stack with no layer, for an unknown cause. So the zero of these shifts is unsure by about that much, and those from the blank were mostly more negative than the measured ones.", "threshold_shift_of_all_cells_V": {"mean": -0.483, "standard_error": 0.062, "cells": 123, "mean_from_the_stack_with_no_layer": -0.203}, "left_out_of_the_mean_because": "the gap was under 0.2 eV", "r2SCAN": {"vacuum_step_hafnia_less_silica_eV": -2.362, "slab_gap_eV": 0.039, "highest_filled_state_shares": {"O": 0.97, "Si": 0.01, "Hf": 0.0, "Ce": 0.02, "Eu": 0.0}, "lowest_empty_state_shares": {"O": 0.01, "Si": 0.0, "Hf": 0.0, "Ce": 0.99, "Eu": 0.0}, "threshold_shift_V": 0.507, "largest_force_left_eV_per_angstrom": 0.25, "dopants": {"Ce": {"effective_coordination_number": 4.9, "oxygen_bond_angstrom": 2.233, "share_of_its_oxygens_on_Si": 0.44, "share_of_its_oxygens_on_Hf": 0.52}, "Eu": {"effective_coordination_number": 5.1, "oxygen_bond_angstrom": 2.295, "share_of_its_oxygens_on_Si": 0.58, "share_of_its_oxygens_on_Hf": 0.42}}, "Si_O_Si_bridges": 39, "oxygens_on_one_Si": 19, "O_O_bonds": 0}, "structure_from_the_learned_potentials": {"cell_angstrom": [10.5, 10.5, 29.0], "elements": "O O O O O O O O O O Si O O Si O Si O Si Si Si O O Si O Si Si O O O O O O O O O Si Si Si Si O O O O Si Si Si Si O O O O O O Si O Si Si Si O Si Si O O O Si O O O O O O O Hf O O Hf O O O Hf Hf O Hf O Hf Hf Hf Hf O Hf O O Hf O O O Hf Hf Hf O O O O O O O O O O O O Hf Hf O Hf Hf O O O Hf O O Hf O O O O O Hf O O O O O O Hf O O Hf O O O O Hf Ce Eu O O O Ce O O Ce O O Ce O Ce Ce O Eu O O O O O O", "tags": "00000010100110011001011100111000000101111111001101010010101110101011111111121122221111221121212211222221111222121122121111112121212212212211222211111111111111111111111", "positions_angstrom": [[5.554, 1.892, 6.067], [6.562, 4.452, 5.559], [10.26, 9.547, 7.505], [0.335, 1.472, 8.624], [4.855, 10.169, 7.432], [3.696, 0.195, 5.091], [8.93, 2.32, 11.006], [0.95, 10.071, 5.178], [1.801, 4.736, 12.394], [6.982, 8.707, 7.533], [5.445, 3.518, 6.362], [8.478, 3.763, 16.387], [4.428, 0.896, 11.379], [2.313, 3.588, 5.995], [0.058, 5.784, 7.77], [4.164, 6.315, 9.261], [1.766, 1.683, 11.496], [0.138, 5.9, 6.156], [1.889, 1.726, 8.227], [3.334, 4.895, 11.808], [4.656, 7.613, 8.337], [2.701, 5.937, 8.54], [4.105, 6.012, 16.977], [7.957, 3.248, 8.771], [2.177, 0.62, 5.551], [10.296, 10.442, 8.833], [1.66, 1.526, 15.21], [6.758, 10.272, 12.065], [10.262, 0.437, 12.623], [8.821, 9.131, 5.474], [3.919, 3.954, 5.904], [5.776, 3.847, 7.952], [0.394, 7.495, 5.806], [2.238, 0.575, 7.16], [6.264, 9.827, 5.291], [5.848, 0.286, 10.817], [7.304, 8.705, 5.919], [3.392, 9.512, 13.501], [1.139, 5.745, 9.017], [8.8, 7.793, 10.83], [8.739, 0.445, 9.153], [5.556, 5.558, 9.441], [3.614, 6.187, 10.853], [3.298, 1.933, 10.858], [7.601, 5.665, 6.002], [6.919, 4.729, 8.756], [1.045, 0.161, 11.685], [4.119, 4.976, 13.211], [7.612, 5.646, 7.624], [3.688, 3.47, 11.075], [9.173, 5.46, 5.555], [0.082, 8.062, 12.695], [2.057, 3.175, 7.543], [10.387, 9.056, 5.962], [0.575, 9.982, 10.228], [5.102, 0.3, 5.948], [8.036, 6.338, 11.255], [5.566, 8.991, 8.298], [0.878, 4.361, 9.815], [7.008, 4.552, 16.394], [8.087, 1.914, 9.65], [7.103, 7.134, 5.465], [7.776, 5.238, 10.161], [1.957, 2.213, 5.129], [10.29, 7.222, 11.358], [1.336, 4.87, 5.645], [5.677, 9.517, 9.823], [9.549, 5.787, 11.868], [4.35, 8.369, 13.011], [0.78, 6.954, 10.119], [3.038, 1.569, 9.325], [6.564, 1.508, 10.07], [8.373, 2.596, 18.383], [5.956, 3.361, 16.661], [4.856, 4.118, 20.316], [1.335, 7.09, 22.376], [0.871, 3.786, 16.668], [4.763, 1.318, 19.93], [8.334, 5.724, 23.852], [10.085, 4.425, 23.481], [4.837, 1.841, 22.379], [4.837, 5.722, 23.848], [10.251, 5.752, 19.822], [2.912, 6.502, 18.002], [2.694, 0.188, 16.16], [7.104, 7.495, 16.36], [6.583, 9.674, 23.478], [6.588, 4.428, 23.479], [10.051, 1.468, 18.109], [9.951, 5.302, 16.686], [6.583, 8.201, 22.086], [2.208, 1.12, 17.99], [1.334, 1.839, 22.381], [1.384, 4.433, 19.899], [1.334, 8.53, 23.901], [8.333, 0.472, 23.856], [5.124, 2.913, 18.549], [10.046, 0.301, 19.816], [10.083, 9.676, 23.479], [3.086, 2.951, 22.095], [10.085, 2.951, 22.093], [8.332, 8.531, 23.898], [4.838, 3.281, 23.906], [6.963, 3.7, 19.242], [8.539, 9.501, 19.668], [3.184, 3.482, 18.479], [4.976, 7.157, 16.239], [4.831, 0.472, 23.851], [10.085, 8.201, 22.089], [3.085, 8.202, 22.089], [1.349, 9.174, 16.953], [8.334, 7.089, 22.374], [3.301, 5.258, 19.785], [9.736, 4.174, 18.64], [4.834, 7.09, 22.375], [3.086, 4.425, 23.481], [1.246, 1.679, 20.274], [1.336, 5.72, 23.85], [8.309, 6.466, 20.196], [6.448, 5.595, 19.747], [0.758, 5.843, 15.192], [7.775, 0.904, 14.673], [1.823, 8.142, 18.591], [6.73, 9.11, 17.479], [8.336, 3.282, 23.906], [0.051, 3.284, 13.758], [10.082, 5.672, 21.894], [1.149, 9.604, 19.836], [8.335, 1.839, 22.381], [3.53, 9.197, 18.9], [1.334, 3.279, 23.909], [3.077, 0.423, 21.895], [4.861, 6.789, 20.267], [3.085, 5.674, 21.895], [10.08, 0.423, 21.896], [2.905, 0.362, 19.72], [4.834, 8.53, 23.902], [6.582, 0.424, 21.895], [1.234, 2.918, 18.484], [4.96, 5.246, 18.157], [1.332, 0.471, 23.853], [6.586, 5.674, 21.892], [6.588, 2.952, 22.092], [3.083, 9.677, 23.479], [6.15, 0.39, 15.767], [5.352, 6.665, 13.757], [2.421, 9.03, 14.752], [9.662, 9.601, 14.848], [6.768, 5.552, 15.164], [8.239, 9.269, 13.06], [4.487, 0.888, 16.931], [7.032, 6.802, 12.389], [0.459, 8.026, 15.051], [2.3, 9.888, 12.334], [9.043, 7.033, 15.899], [10.468, 3.596, 11.568], [1.409, 6.944, 20.277], [2.009, 4.039, 14.679], [6.618, 10.127, 19.478], [6.869, 1.287, 18.015], [10.01, 1.363, 14.635], [0.129, 6.666, 18.043], [8.477, 1.675, 20.224], [6.844, 8.597, 14.689], [3.476, 5.017, 15.883], [4.137, 0.178, 14.429], [7.356, 5.74, 17.596]]}, "structure_after_r2SCAN": {"cell_angstrom": [10.5, 10.5, 29.0], "elements": "O O O O O O O O O O Si O O Si O Si O Si Si Si O O Si O Si Si O O O O O O O O O Si Si Si Si O O O O Si Si Si Si O O O O O O Si O Si Si Si O Si Si O O O Si O O O O O O O Hf O O Hf O O O Hf Hf O Hf O Hf Hf Hf Hf O Hf O O Hf O O O Hf Hf Hf O O O O O O O O O O O O Hf Hf O Hf Hf O O O Hf O O Hf O O O O O Hf O O O O O O Hf O O Hf O O O O Hf Ce Eu O O O Ce O O Ce O O Ce O Ce Ce O Eu O O O O O O", "tags": "00000010100110011001011100111000000101111111001101010010101110101011111111121122221111221121212211222221111222121122121111112121212212212211222211111111111111111111111", "positions_angstrom": [[5.554, 1.892, 6.067], [6.562, 4.452, 5.559], [10.26, 9.547, 7.505], [0.335, 1.472, 8.624], [4.855, 10.169, 7.432], [3.696, 0.195, 5.091], [8.926, 2.251, 11.016], [0.95, 10.071, 5.178], [1.838, 4.673, 12.319], [6.982, 8.707, 7.533], [5.445, 3.518, 6.362], [8.634, 3.298, 16.098], [4.44, 0.856, 11.407], [2.313, 3.588, 5.995], [0.058, 5.784, 7.77], [4.194, 6.288, 9.202], [1.788, 1.64, 11.52], [0.138, 5.9, 6.156], [1.889, 1.726, 8.227], [3.353, 4.822, 11.693], [4.656, 7.613, 8.337], [2.789, 5.839, 8.422], [4.274, 5.587, 16.762], [7.952, 3.225, 8.782], [2.177, 0.62, 5.551], [10.296, 10.442, 8.833], [1.775, 1.113, 15.099], [6.769, 10.217, 12.065], [10.29, 0.339, 12.642], [8.821, 9.131, 5.474], [3.919, 3.954, 5.904], [5.776, 3.847, 7.952], [0.394, 7.495, 5.806], [2.238, 0.575, 7.16], [6.264, 9.827, 5.291], [5.854, 0.245, 10.828], [7.304, 8.705, 5.919], [3.457, 9.293, 13.336], [1.231, 5.694, 8.929], [9.008, 7.786, 10.602], [8.736, 0.428, 9.154], [5.601, 5.566, 9.465], [3.606, 6.133, 10.777], [3.307, 1.863, 10.835], [7.601, 5.665, 6.002], [6.919, 4.729, 8.756], [1.068, 0.109, 11.686], [4.192, 4.834, 13.067], [7.612, 5.646, 7.624], [3.7, 3.406, 10.963], [9.173, 5.46, 5.555], [0.242, 8.037, 12.561], [2.057, 3.175, 7.543], [10.387, 9.056, 5.962], [0.588, 9.971, 10.22], [5.102, 0.3, 5.948], [8.223, 6.382, 11.109], [5.566, 8.991, 8.298], [0.97, 4.328, 9.765], [7.161, 4.125, 16.087], [8.071, 1.883, 9.649], [7.103, 7.134, 5.465], [7.836, 5.209, 10.149], [1.957, 2.213, 5.129], [10.472, 7.232, 11.198], [1.336, 4.87, 5.645], [5.677, 9.489, 9.83], [9.716, 5.809, 11.728], [4.446, 8.233, 12.74], [0.995, 6.941, 10.01], [3.032, 1.489, 9.316], [6.555, 1.478, 10.086], [8.5, 2.142, 18.14], [6.118, 2.911, 16.333], [4.933, 3.559, 19.998], [1.46, 6.481, 22.092], [0.905, 3.359, 16.416], [4.902, 0.784, 19.653], [8.46, 5.116, 23.568], [10.21, 3.816, 23.197], [4.962, 1.232, 22.095], [4.962, 5.113, 23.564], [10.37, 5.246, 19.57], [3.081, 6.056, 17.79], [2.805, -0.2, 16.016], [7.235, 7.131, 16.148], [6.708, 9.065, 23.194], [6.713, 3.82, 23.195], [10.167, 1.014, 17.79], [10.043, 4.938, 16.45], [6.708, 7.592, 21.802], [2.27, 0.638, 17.804], [1.459, 1.23, 22.096], [1.493, 3.921, 19.62], [1.459, 7.921, 23.617], [8.458, -0.137, 23.572], [5.187, 2.409, 18.183], [10.23, -0.196, 19.508], [10.208, 9.067, 23.195], [3.211, 2.342, 21.811], [10.21, 2.342, 21.809], [8.457, 7.922, 23.614], [4.963, 2.672, 23.622], [7.04, 3.175, 18.924], [8.777, 8.99, 19.295], [3.271, 3.029, 18.133], [5.149, 6.744, 16.043], [4.956, -0.137, 23.567], [10.21, 7.592, 21.805], [3.21, 7.594, 21.805], [1.41, 8.731, 16.759], [8.459, 6.48, 22.09], [3.415, 4.731, 19.517], [9.822, 3.704, 18.396], [4.959, 6.481, 22.09], [3.211, 3.816, 23.197], [1.36, 1.17, 20.008], [1.461, 5.112, 23.566], [8.424, 5.914, 19.945], [6.563, 5.039, 19.487], [0.931, 5.578, 15.107], [7.828, 0.661, 14.438], [1.922, 7.644, 18.349], [6.799, 8.662, 17.33], [8.461, 2.673, 23.622], [0.176, 3.113, 13.659], [10.207, 5.064, 21.61], [1.303, 9.085, 19.616], [8.46, 1.23, 22.097], [3.616, 8.759, 18.508], [1.459, 2.67, 23.625], [3.202, -0.186, 21.611], [4.981, 6.222, 20.003], [3.21, 5.065, 21.611], [10.206, -0.186, 21.612], [3.037, -0.15, 19.466], [4.96, 7.921, 23.618], [6.707, -0.185, 21.611], [1.344, 2.462, 18.201], [5.132, 4.743, 17.875], [1.457, -0.138, 23.569], [6.712, 5.065, 21.607], [6.713, 2.343, 21.808], [3.208, 9.068, 23.195], [6.216, 0.143, 15.558], [5.508, 6.52, 13.511], [2.555, 8.687, 14.588], [9.716, 9.399, 14.784], [6.945, 5.176, 14.888], [8.363, 9.271, 12.98], [4.56, 0.747, 16.785], [7.305, 6.938, 12.284], [0.523, 7.764, 14.878], [2.343, 9.816, 12.271], [9.16, 6.688, 15.694], [10.464, 3.564, 11.461], [1.546, 6.406, 20.014], [2.131, 3.783, 14.461], [6.843, 9.69, 19.215], [7.057, 0.811, 17.673], [10.057, 1.294, 14.787], [0.236, 6.22, 17.832], [8.585, 1.1, 19.92], [6.959, 8.374, 14.601], [3.636, 4.608, 15.673], [4.234, -0.115, 14.342], [7.54, 5.276, 17.312]]}, "run_times": ["melt and quench of 2 cells with the learned potential PET-MAD, 64 runs (167 atoms): 2,068 to 5,262 s each on 4 vCPUs (AMD EPYC, Intel Xeon).", "r²SCAN relaxation in VASP, 128 runs (167 atoms): 1,281 to 13,931 s each on 16 vCPUs (AMD EPYC, Intel Xeon).", "HSE06 single point in VASP, 4 runs (167 atoms): 1,666 to 3,541 s each on 16 vCPUs (AMD EPYC, Intel Xeon)."]}